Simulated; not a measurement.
{"material": "Ir(001) on HfO₂(111) (baddeleyite structure)", "family": "metal films on oxides and halides", "design": {"metal": "Ir(001)", "substrate": "HfO2(111)"}, "interface": "Ir(001) on HfO₂(111) (baddeleyite structure)", "metal_structure": "fcc", "model": "A clean film on a clean face, at 0 K. It is strained to a common cell with at least six of its atoms to a layer, and never to a smaller one or a multiple of that, even where the two lattices match, so it usually meets the face at many different sites. The work of adhesion is the work to part them, or twice the metal's surface energy if that is less. The contact angle follows from it by the Young–Dupré equation.", "method": "r²SCAN+rVV10 with PAW at 450 eV, in the DFT code. The learned potential PET-MAD searched for the face's reconstruction and the film's placing, and DFT relaxed the lowest that it found, with the ceramic's lower half held and the film's outer layers rigid. There is no dipole correction. Each material's crystal and surface energy, and an insulator's band edges, were calculated once beforehand, and aren't among this design's timed runs.", "check_against_measurements": {"summary": "The work of adhesion was compared with published wetting, mostly read at second hand (Harding 1970, Ogino 1973, Li 1992, Gladkikh 2015, and others). Nearly all is of liquid drops, whose works were divided by 0.78, the median ratio of the liquids' measured tensions to the calculated surface energies. On 46 pairs, changes were 0.73 J/m² off, against 0.84 for predicting none, but changes of substrate alone were no better than predicting none, and Fe, Co and Ni on silica came out about 1 J/m² too low. So the least change is supported only for a change of metal. A single contact angle, fitted to all pairs, does better, at 0.60. Pairs that reacted in the laboratory were left out, though some are allowed here, such as Ti on MgO. The angle was not scored, and the height and the barrier are unchecked. Three pairs that were found later, on Y₂O₃ and BaTiO₃, were missed by 0.4 to 0.6 J/m², and leave those figures nearly as they are. Only 16 of the listed crystals were compared, so the rest are unchecked, as are films of Sb, Bi and compounds.", "properties": {"work of adhesion": {"bar": "missed, with an error in a change of 0.73 J/m² where at most 0.45 was allowed, and 73% of signs right where 80% were needed", "least_change_taken_as_resolved": "0.8 J/m²"}}, "failed": {"a work of adhesion's change between two substrates": "an error in a change of 0.68 J/m², against a bar of 0.45 and 0.60 for predicting no change"}}, "known_limit": "The work to part is the strained film's, while the metal's surface energy is the unstrained one. The contact angle, the cap on the work of adhesion and any interface energy therefore mix the two, and may be biased where the strain changes the film's area by over 5%, as it does in this cell. The size of that bias wasn't calculated.", "work_of_adhesion_J_per_m2": 1.6, "work_to_part_J_per_m2": 1.6, "work_to_part_before_sides_relax_J_per_m2": 2.12, "work_to_part_by_PET_MAD_J_per_m2": 0.78, "given_back_as_sides_relax_J_per_m2": {"film": 0.12, "ceramic": 0.4}, "contact_angle_degrees": 123, "metal_surface_energy_J_per_m2": 3.55, "ceramic_surface_energy_mean_of_both_faces_J_per_m2": 1.7, "first_layer_above_highest_ceramic_atom_angstrom": 1.77, "first_layer_to_nearest_ceramic_atom": {"Ir–O": {"least_angstrom": 1.98, "mean_angstrom": 2.5, "film_atoms": 14, "film_atoms_near_the_least": 8, "near_means_within_angstrom": 0.35}, "Ir–Hf": {"least_angstrom": 2.88, "mean_angstrom": 3.14, "film_atoms": 14, "film_atoms_near_the_least": 10, "near_means_within_angstrom": 0.35}}, "in_the_top_angstrom_of_a_cell_of_the_bare_face": "4 O and 1 Hf", "area_angstrom2": 97.4, "film_principal_strains": [-0.0036, -0.0501], "angle_as_laid_between_film_shortest_in_plane_bond_and_face_shortest_repeat_degrees": 20.8, "k_mesh": [4, 2, 1], "electron_barrier_with_HSE06_edges_eV": 2.33, "ceramic_HSE06_gap_on_its_mesh_eV": 5.71, "barrier_range_over_the_middle_atoms_eV": 1.09, "barrier_definition": "The bulk's HSE06 conduction edge, lined up on the electrostatic potential at the slab's middle atoms, less the slab's r²SCAN+rVV10 Fermi level. The range is the span of those atoms' line-ups. That span is between single sites of a thin, relaxed slab, and isn't the mean's error. In 173 test designs the innermost atoms alone moved the mean by at most about 0.25 eV.", "bulk_HSE06_and_r2SCAN_edges_seconds_on_16_CPUs": 60, "crystals": ["HfO₂ is indexed in P21/c, with a = 5.092 Å, b = 5.184 Å, c = 5.259 Å, β = 99.3°, as DFT relaxed it."], "structure_relaxed_by_PET_MAD": {"cell_angstrom": [[-3.101, 6.702, 0.0], [-11.432, -6.702, 0.0], [0.0, 0.0, 26.416]], "elements": ["O", "O", "O", "O", "O", "O", "O", "O", "Hf", "Hf", "Hf", "Hf", "Hf", "Hf", "Hf", "Hf", "O", "O", "O", "O", "O", "O", "O", "O", "O", "O", "O", "O", "O", "O", "O", "O", "Hf", "Hf", "Hf", "Hf", "Hf", "Hf", "Hf", "Hf", "O", "O", "O", "O", "O", "O", "O", "O", "O", "O", "O", "O", "O", "O", "O", "O", "Hf", "Hf", "Hf", "Hf", "Hf", "Hf", "Hf", "Hf", "O", "O", "O", "O", "O", "O", "O", "O", "Ir", "Ir", "Ir", "Ir", "Ir", "Ir", "Ir", "Ir", "Ir", "Ir", "Ir", "Ir", "Ir", "Ir", "Ir", "Ir", "Ir", "Ir", "Ir", "Ir", "Ir", "Ir", "Ir", "Ir", "Ir", "Ir", "Ir", "Ir", "Ir", "Ir", "Ir", "Ir", "Ir", "Ir", "Ir", "Ir", "Ir", "Ir", "Ir", "Ir", "Ir", "Ir", "Ir", "Ir", "Ir", "Ir", "Ir", "Ir", "Ir", "Ir", "Ir", "Ir", "Ir", "Ir", "Ir", "Ir"], "positions_angstrom": [[-3.96, 3.54, 5.5], [-8.126, -3.162, 5.5], [-8.328, 2.864, 5.762], [-12.493, -3.838, 5.762], [-3.152, -1.296, 5.832], [-10.419, -1.296, 5.832], [-6.62, -0.48, 6.024], [-13.886, -0.48, 6.024], [-4.305, 5.24, 6.432], [-8.47, -1.462, 6.432], [-4.905, -1.871, 6.506], [-12.171, -1.871, 6.506], [-2.942, 2.302, 6.684], [-10.209, 2.302, 6.684], [-6.9, 1.568, 6.77], [-11.066, -5.134, 6.77], [-1.537, 0.674, 7.08], [-8.804, 0.674, 7.08], [-4.849, 1.566, 7.152], [-9.015, -5.136, 7.152], [-2.656, 4.088, 7.614], [-6.821, -2.614, 7.614], [-6.973, 3.426, 7.744], [-11.138, -3.276, 7.744], [-4.659, -0.916, 8.302], [-11.925, -0.916, 8.302], [-4.828, 5.121, 8.471], [-8.993, -1.581, 8.471], [-6.836, 0.906, 8.705], [-11.001, -5.796, 8.705], [-2.926, 1.838, 8.887], [-10.193, 1.838, 8.887], [-4.829, 0.87, 9.251], [-12.096, 0.87, 9.251], [-1.436, 0.379, 9.336], [-8.703, 0.379, 9.336], [-6.686, 4.411, 9.484], [-10.852, -2.291, 9.484], [-3.241, 3.913, 9.614], [-7.437, -2.769, 9.6], [-5.139, 2.979, 9.981], [-9.293, -3.771, 9.957], [-5.443, -2.775, 10.195], [-12.716, -2.748, 10.212], [-3.289, -0.331, 10.358], [-10.524, -0.369, 10.346], [-3.549, 5.659, 10.616], [-7.629, -0.972, 10.541], [-0.998, 1.392, 11.089], [-8.436, 1.384, 11.125], [-5.461, 0.75, 11.228], [-12.682, 0.673, 11.281], [-3.219, 3.136, 11.701], [-7.427, -3.416, 11.661], [-6.605, 4.157, 11.781], [-10.712, -2.656, 11.737], [-8.548, 3.186, 12.161], [-12.625, -3.586, 12.189], [-5.141, 2.68, 12.147], [-9.244, -4.122, 12.153], [-0.007, -0.084, 12.36], [-7.303, -0.0, 12.314], [-3.892, -0.503, 12.358], [-11.035, -0.589, 12.368], [-5.771, -1.415, 12.776], [-12.856, -1.484, 12.807], [-1.989, -0.213, 12.968], [-9.065, -0.677, 12.996], [-7.034, 1.962, 13.048], [-11.046, -4.874, 13.089], [-4.415, 1.2, 13.327], [-11.103, 1.246, 13.184], [-11.141, 0.658, 15.137], [-12.586, 3.922, 15.126], [-13.696, 1.603, 15.104], [-14.536, -0.852, 15.207], [-15.134, 4.862, 14.846], [-16.244, 2.586, 15.141], [-16.894, 0.108, 14.999], [-18.088, -2.179, 15.156], [-18.707, 3.56, 15.143], [-19.557, 1.117, 15.211], [-20.61, -1.287, 14.94], [-10.107, 3.042, 15.155], [-22.143, 2.126, 15.052], [-11.725, 6.355, 15.025], [-9.319, 1.328, 16.997], [-10.908, 4.722, 17.025], [-11.895, 2.322, 17.062], [-12.841, -0.068, 17.029], [-13.482, 5.678, 16.995], [-14.428, 3.306, 16.986], [-15.363, 0.883, 17.062], [-16.353, -1.514, 17.075], [-16.907, 4.22, 17.103], [-17.872, 1.812, 17.061], [-18.876, -0.566, 17.067], [-19.81, -2.969, 17.026], [-20.402, 2.774, 17.05], [-21.364, 0.376, 16.954], [-11.107, 0.633, 18.999], [-12.658, 3.984, 18.999], [-13.627, 1.591, 18.999], [-14.595, -0.803, 18.999], [-15.177, 4.942, 18.999], [-16.146, 2.548, 18.999], [-17.114, 0.155, 18.999], [-18.083, -2.239, 18.999], [-18.665, 3.506, 18.999], [-19.634, 1.112, 18.999], [-20.602, -1.282, 18.999], [-10.139, 3.027, 18.999], [-22.153, 2.07, 18.999], [-11.689, 6.378, 18.999], [-9.364, 1.351, 20.916], [-10.914, 4.702, 20.916], [-11.883, 2.309, 20.916], [-12.851, -0.085, 20.916], [-13.433, 5.66, 20.916], [-14.402, 3.266, 20.916], [-15.371, 0.873, 20.916], [-16.339, -1.521, 20.916], [-16.921, 4.224, 20.916], [-17.89, 1.83, 20.916], [-18.858, -0.563, 20.916], [-19.827, -2.957, 20.916], [-20.409, 2.788, 20.916], [-21.378, 0.394, 20.916]]}, "structure_relaxed_by_DFT": {"cell_angstrom": [[-3.101, 6.702, 0.0], [-11.432, -6.702, 0.0], [0.0, 0.0, 26.416]], "elements": ["O", "O", "O", "O", "O", "O", "O", "O", "Hf", "Hf", "Hf", "Hf", "Hf", "Hf", "Hf", "Hf", "O", "O", "O", "O", "O", "O", "O", "O", "O", "O", "O", "O", "O", "O", "O", "O", "Hf", "Hf", "Hf", "Hf", "Hf", "Hf", "Hf", "Hf", "O", "O", "O", "O", "O", "O", "O", "O", "O", "O", "O", "O", "O", "O", "O", "O", "Hf", "Hf", "Hf", "Hf", "Hf", "Hf", "Hf", "Hf", "O", "O", "O", "O", "O", "O", "O", "O", "Ir", "Ir", "Ir", "Ir", "Ir", "Ir", "Ir", "Ir", "Ir", "Ir", "Ir", "Ir", "Ir", "Ir", "Ir", "Ir", "Ir", "Ir", "Ir", "Ir", "Ir", "Ir", "Ir", "Ir", "Ir", "Ir", "Ir", "Ir", "Ir", "Ir", "Ir", "Ir", "Ir", "Ir", "Ir", "Ir", "Ir", "Ir", "Ir", "Ir", "Ir", "Ir", "Ir", "Ir", "Ir", "Ir", "Ir", "Ir", "Ir", "Ir", "Ir", "Ir", "Ir", "Ir", "Ir", "Ir"], "positions_angstrom": [[-3.96, 3.54, 5.5], [-8.126, -3.162, 5.5], [-8.328, 2.864, 5.762], [-12.493, -3.838, 5.762], [-3.152, -1.296, 5.832], [-10.419, -1.296, 5.832], [-6.62, -0.48, 6.024], [-13.886, -0.48, 6.024], [-4.305, 5.24, 6.432], [-8.47, -1.462, 6.432], [-4.905, -1.871, 6.506], [-12.171, -1.871, 6.506], [-2.942, 2.302, 6.684], [-10.209, 2.302, 6.684], [-6.9, 1.568, 6.77], [-11.066, -5.134, 6.77], [-1.537, 0.674, 7.08], [-8.804, 0.674, 7.08], [-4.849, 1.566, 7.152], [-9.015, -5.136, 7.152], [-2.656, 4.088, 7.614], [-6.821, -2.614, 7.614], [-6.973, 3.426, 7.744], [-11.138, -3.276, 7.744], [-4.659, -0.916, 8.302], [-11.925, -0.916, 8.302], [-4.828, 5.121, 8.471], [-8.993, -1.581, 8.471], [-6.836, 0.906, 8.705], [-11.001, -5.796, 8.705], [-2.926, 1.838, 8.887], [-10.193, 1.838, 8.887], [-4.829, 0.87, 9.251], [-12.096, 0.87, 9.251], [-1.436, 0.379, 9.336], [-8.703, 0.379, 9.336], [-6.686, 4.411, 9.484], [-10.852, -2.291, 9.484], [-3.244, 3.91, 9.621], [-7.44, -2.768, 9.605], [-5.151, 2.976, 9.97], [-9.302, -3.771, 9.945], [-5.448, -2.761, 10.175], [-12.723, -2.723, 10.192], [-3.282, -0.331, 10.338], [-10.524, -0.364, 10.333], [-3.58, 5.644, 10.623], [-7.639, -0.976, 10.529], [-0.977, 1.411, 11.041], [-8.428, 1.393, 11.099], [-5.466, 0.73, 11.197], [-12.672, 0.664, 11.278], [-3.213, 3.087, 11.653], [-7.426, -3.423, 11.631], [-6.611, 4.154, 11.746], [-10.72, -2.65, 11.713], [-8.553, 3.186, 12.145], [-12.64, -3.587, 12.182], [-5.129, 2.691, 12.151], [-9.244, -4.118, 12.158], [-0.021, -0.082, 12.356], [-7.293, 0.005, 12.293], [-3.887, -0.523, 12.324], [-11.052, -0.597, 12.35], [-5.787, -1.422, 12.756], [-12.886, -1.49, 12.767], [-2.018, -0.112, 12.924], [-9.063, -0.686, 12.933], [-7.029, 1.966, 13.002], [-11.06, -4.872, 13.037], [-4.45, 1.16, 13.266], [-11.041, 1.268, 13.126], [-11.146, 0.621, 15.069], [-12.616, 3.921, 15.042], [-13.666, 1.581, 15.042], [-14.582, -0.835, 15.138], [-15.14, 4.885, 14.892], [-16.215, 2.574, 15.084], [-16.999, 0.119, 14.986], [-18.076, -2.23, 15.089], [-18.693, 3.539, 15.053], [-19.602, 1.116, 15.143], [-20.59, -1.295, 14.94], [-10.13, 3.034, 15.063], [-22.193, 2.097, 14.981], [-11.701, 6.353, 14.963], [-9.329, 1.322, 16.926], [-10.918, 4.703, 16.926], [-11.902, 2.317, 16.961], [-12.848, -0.082, 16.945], [-13.473, 5.66, 16.921], [-14.425, 3.288, 16.925], [-15.363, 0.871, 16.972], [-16.362, -1.525, 16.977], [-16.917, 4.212, 16.995], [-17.873, 1.81, 16.956], [-18.869, -0.581, 16.968], [-19.826, -2.977, 16.934], [-20.402, 2.776, 16.97], [-21.371, 0.374, 16.91], [-11.11, 0.624, 18.93], [-12.661, 3.975, 18.93], [-13.629, 1.582, 18.93], [-14.598, -0.812, 18.93], [-15.18, 4.933, 18.93], [-16.148, 2.539, 18.93], [-17.117, 0.146, 18.93], [-18.086, -2.248, 18.93], [-18.668, 3.497, 18.93], [-19.636, 1.103, 18.93], [-20.605, -1.29, 18.93], [-10.141, 3.018, 18.93], [-22.156, 2.061, 18.93], [-11.692, 6.369, 18.93], [-9.366, 1.342, 20.847], [-10.917, 4.694, 20.847], [-11.885, 2.3, 20.847], [-12.854, -0.094, 20.847], [-13.436, 5.651, 20.847], [-14.405, 3.257, 20.847], [-15.373, 0.864, 20.847], [-16.342, -1.53, 20.847], [-16.924, 4.215, 20.847], [-17.892, 1.821, 20.847], [-18.861, -0.572, 20.847], [-19.83, -2.966, 20.847], [-20.412, 2.779, 20.847], [-21.38, 0.385, 20.847]]}, "run_times": ["search of a film's placings with PET-MAD (128 atoms): 101 s on 16 vCPUs (Intel Xeon).", "r²SCAN+rVV10 relaxation of a slab, 5 runs (56 to 128 atoms): 56 to 1,308 s each on 16 vCPUs (AMD EPYC).", "r²SCAN+rVV10 levels of a slab (128 atoms): 226 s on 16 vCPUs (Intel Xeon)."]}